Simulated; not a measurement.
{"formula": "SrMgGe", "space_group": "P4/nmm", "property": "Bader charges", "method": {"name": "r²SCAN, with Bader's analysis of the density", "program": "our DFT code", "known_error": "In our tests on over 100 crystals, our DFT code's and VASP's mean charges of an element differed by 0.01 e in the median, and by about 0.3 e at most, in perchlorates, where our DFT code's match a calculation with all the electrons."}, "notes": ["A Bader charge is not an oxidation state: in a salt it's usually smaller, and in an alloy it also counts how the atoms share the space.", "Our own script averages the atoms' charges, and gives any maximum of the density on a bond between two like atoms of a non-metal or metalloid to those atoms.", "Electrons between the atoms, as in an electride, count as an atom's unless the density has a maximum there."], "caution": "The crystal's structure or ground state is in some doubt; see the notes after the results.", "values": {"mean_charges_e": {"Sr": 1.32, "Mg": 1.48, "Ge": -2.8}, "mean_basin_volumes_Å3": {"Sr": 22.0, "Mg": 7.5, "Ge": 49.0}}, "structure": {"origin_choice": 2, "cell": {"a": 4.555, "c": 7.567}, "sites": [["Sr", "2c", 0.25, 0.25, 0.3406], ["Mg", "2a", 0.75, 0.25, 0], ["Ge", "2c", 0.25, 0.25, 0.7806]], "relaxed_in": "r²SCAN", "starting_structure": "a calculated one from the Open Quantum Materials Database"}, "ground_state": {"method": "r²SCAN", "program": "our DFT code", "energy_above_hull_meV_per_atom": 0, "magnetic_order": "none"}, "notes_on_the_results": {"notes": ["The remaining notes are on the crystal's structure and ground state.", "The ground state's bands, in r²SCAN, touch or overlap only slightly, and that functional can close a real gap."]}, "run_times": {"this_property": ["Our DFT code, r²SCAN single point with Bader charges (6 atoms, 576 k-points): 15 s on 4 vCPUs (AMD EPYC)."]}}